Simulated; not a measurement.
{"formula": "IO3", "space_group": "P-1", "property": "refractive index and optical absorption", "method": {"name": "r²SCAN+rVV10 by independent particles, moved to HSE06's gap, without excitons, local fields, phonons or spin–orbit coupling", "program": "dft", "known_error": "In our tests on 54 crystals with direct gaps over 1.2 eV, it missed the refractive index measured below the gap by 3% on average, while Abbe numbers were about a quarter too high, and absorption near the edge was often only half the measured."}, "notes": ["Local fields would lower the index and the absorption most for light polarised perpendicular to its layers. In our tests on four layered semiconductors, that index less the one within the layers was 0.2 to 0.6 too high, so a large birefringence may be half the real one, and a small one many times too small or of the wrong sign. If p, d or f levels of I form a band edge, spin–orbit coupling mixes them, which can brighten a weak or forbidden transition, though not one that parity forbids, and can shrink the spread between polarisations.", "The onsets share the error of HSE06's gap. In our tests on 150 semiconductors to which it gave 1 to 4 eV, HSE06 missed the measured gap by 0.3 eV on average, and was up to about 1 eV too narrow in ionic ones.", "Coordinates of k are in the reciprocal axes of the conventional cell.", "The remaining notes are on the crystal's structure and ground state.", "The gap in r²SCAN+rVV10 is typically 20 to 30% too narrow, by our tests."], "values": {"refractive_index_at_long_wavelengths": 2.18, "electronic_permittivity": 4.77, "refractive_index_at_589_nm": 2.28, "refractive_index_at_589_nm_by_polarisation": {"nearly perpendicular to the bc plane": 2.06, "at 38° from b": 2.32, "at 46° from c": 2.45}, "birefringence_at_long_wavelengths": 0.322, "birefringence_at_589_nm": 0.39, "abbe_number": 15, "onset_of_direct_absorption_at_1_per_μm_eV": 3.53, "onset_above_band_gap_eV": 0.06, "onset_of_direct_absorption_at_10_per_μm_eV": 3.75, "direct_absorption_at_589_nm_per_μm": 0, "efficiency_of_an_ideal_solar_cell_0.5_μm_thick_by_direct_absorption_percent": 1.1}, "structure": {"cell": {"a": 4.98, "b": 6.718, "c": 6.768, "alpha": 97.29, "beta": 96.67, "gamma": 104.88}, "sites": [["I", "2i", 0.0033, 0.1704, 0.1711], ["I", "2i", 0.2065, 0.3431, 0.7214], ["O", "2i", 0.1529, 0.6947, 0.3541], ["O", "2i", 0.2049, 0.0445, 0.6996], ["O", "2i", 0.2123, 0.366, 0.0195], ["O", "2i", 0.2238, 0.9817, 0.0853], ["O", "2i", 0.2569, 0.6869, 0.7997], ["O", "2i", 0.2658, 0.2901, 0.3931]], "relaxed_in": "r²SCAN+rVV10", "starting_structure": "a calculated one from the Materials Project"}, "ground_state": {"method": "r²SCAN+rVV10", "program": "dft", "energy_above_hull_meV_per_atom": 113, "magnetic_order": "none"}, "notes_on_the_results": {"notes": ["Every transition is moved up by 0.93 eV, which makes the least direct gap 3.50 eV, as in HSE06. The band gap in HSE06 is 3.47 eV, and without phonons nothing is absorbed between the two.", "The transition across r²SCAN+rVV10's least direct gap, at a point near k = (0, 0.4, 0.4), is weak: its Kane energy 2|p|²/m is 0.37 eV, as a mean over polarisations. The first transition at that point whose mean Kane energy is 1 eV or more lies 0.33 eV higher.", "Some polarisation reaches 1 per μm at 3.50 eV, and at 3.68 eV all of them do, a spread of 0.18 eV. The first polarisation lies at 53° from c and the last at 31° from a, 88° apart.", "Up to 11 eV, the mean ε₂, smoothed, has peaks of 4.7 at 4.1 eV, 4.0 at 5.1 eV, 4.0 at 6.2 eV and 5.5 at 10.2 eV."]}, "run_times": {"this_property": ["HSE06 single point with band energies (16 atoms, 48 k-points, bands at 9 k-points): 38 s on 16 vCPUs (AMD EPYC).", "r²SCAN+rVV10 single point with independent-particle optics, 2 runs (16 atoms, 96 k-points): 15 s (1 k-point for the optics, 26 empty bands) and 3.1 min (47 empty bands) on 16 vCPUs (AMD EPYC).", "Together these used 64 vCPU-minutes."]}}